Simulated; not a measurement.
{"formula": "SrBe2AsP", "space_group": "I4mm", "property": "refractive index and optical absorption", "method": {"name": "r²SCAN by independent particles, moved to HSE06's gap, without excitons, local fields, phonons or spin–orbit coupling", "program": "dft", "known_error": "In our tests on 54 crystals with direct gaps over 1.2 eV, it missed the refractive index measured below the gap by 3% on average, while Abbe numbers were about a quarter too high, and absorption near the edge was often only half the measured."}, "notes": ["The onsets share the error of HSE06's gap. In our tests on 150 semiconductors to which it gave 1 to 4 eV, HSE06 missed the measured gap by 0.3 eV on average, and was up to about 1 eV too narrow in ionic ones."], "caution": "Some of these results are doubtful; see the notes after them.", "structure": {"cell": {"a": 3.732, "c": 12.677}, "sites": [["Sr", "2a", 0, 0, 0], ["Be", "4b", 0, 0.5, 0.2431], ["As", "2a", 0, 0, 0.3499], ["P", "2a", 0, 0, 0.6447]], "relaxed_in": "r²SCAN", "starting_structure": "a calculated one from the Open Quantum Materials Database"}, "values": {"refractive_index_at_long_wavelengths": 3.04, "electronic_permittivity": 9.25, "refractive_index_at_589_nm": 3.17, "refractive_index_at_589_nm_by_polarisation": {"across c": 3.07, "along c": 3.38}, "birefringence_at_long_wavelengths": 0.064, "birefringence_at_589_nm": 0.308, "abbe_number": null, "onset_of_direct_absorption_at_1_per_μm_eV": 1.39, "onset_above_band_gap_eV": 0.13, "onset_of_direct_absorption_at_10_per_μm_eV": 3.02, "direct_absorption_at_589_nm_per_μm": 4.7, "efficiency_of_an_ideal_solar_cell_0.5_μm_thick_by_direct_absorption_percent": 29.0}, "ground_state": {"method": "r²SCAN", "program": "dft", "energy_above_hull_meV_per_atom": 4, "magnetic_order": "none"}, "notes_on_the_results": {"notes": ["Every transition is moved up by 0.32 eV, which makes the least direct gap 1.39 eV, as in HSE06. The band gap in HSE06 is 1.26 eV, and without phonons nothing is absorbed between the two.", "The transition across r²SCAN's least direct gap, at Γ, is allowed: its Kane energy 2|p|²/m is 4.75 eV, as a mean over polarisations (7.1 across c and 0.00 along c). That is summed over the 2 transitions within about 0.03 eV of the lowest.", "Some polarisation reaches 1 per μm at 1.39 eV, and at 1.94 eV all of them do, a spread of 0.54 eV. By axis, it is first reached at 1.39 eV across c and 1.94 eV along c.", "Up to 8 eV, the mean ε₂, smoothed by 0.1 eV, has peaks of 2.2 at 1.6 eV and 19 at 5.3 eV.", "Light of 589 nm lies above the direct gap, so the index there is the real part of a complex one, which we haven't tested and which can change fast with the wavelength. The mean index rises by 0.2084 from 656 to 486 nm, for an Abbe number of 10.4, which doesn't count, since the crystal absorbs at or near those wavelengths.", "Sunlight (AM1.5G) offers 37.2 mA/cm² above the band gap of 1.26 eV, of which a film 500 nm thick on a mirror, with no reflection at its front, absorbs 32.8 by direct transitions. With only the radiative loss of a perfect absorber with that gap, a film's efficiency would be 29.0%.", "Spin–orbit coupling, which is left out, narrows the band gap by 0.08 eV, and may move the onsets by as much.", "The remaining notes are on the crystal's structure and ground state.", "At its size, the gap in r²SCAN is typically 20 to 40% too narrow, by our tests, and can be under half the real one."]}, "run_times": {"this_property": ["HSE06 single point with band energies (5 atoms, 147 k-points, bands at 3 k-points): 15 s on 16 vCPUs (Intel Xeon).", "r²SCAN single point with independent-particle optics (5 atoms, 400 k-points, 200-point k-mesh for the optics, 41 bands, k·p interpolation between the k-points): 29 s on 4 vCPUs (Intel Xeon).", "r²SCAN single point with independent-particle optics (5 atoms, 400 k-points, 1 k-point for the optics, 13 empty bands): 15 s on 4 vCPUs (Intel Xeon).", "Together these used 6.9 vCPU-minutes."]}}